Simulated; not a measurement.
{"what": "The least recoil energy that knocks HfF₃ off a surface, as in sputtering and in the ion step of plasma atomic layer etching", "surface": "a rearranged form of bare monoclinic HfO₂(001), then modified (O replaced by 2 F: 3 in the cell, or 2.8 per nm²)", "kick": "It's given to the group HfF₃, led by its Hf, with ligands that it shared with its neighbours, along the outward normal. All its atoms get the same velocity, whereas a real collision usually hits one. Of a recoil of the Hf alone, only 76% would be the motion of the group as a whole, so its threshold could be quite different.", "series": "Other records change the material, its ending, the modifier, its coverage, the kicked atoms or the angle.", "method": "Born–Oppenheimer molecular dynamics in plane-wave PAW DFT, with r²SCAN in VASP, a cutoff of 400 eV and no dipole correction. It has Γ alone, Gaussian smearing of 0.08 eV, whose free energy it follows, and the PAW files F, Hf_pv and O.", "search": "The kicked atoms are given one common velocity, and the rest start still, at 0 K. Velocity Verlet moves them on VASP's forces, with no thermostat and a time step that keeps each move under about 0.1 Å. As bonds stretch, the electrons are solved again from spin-polarised starts, and a lower state is taken. A trial near the threshold then goes back to about where that state became the lower. The energy that it still gains is added to the outward motion of the kicked atoms and their ligands. A trial ends once the leading atom has turned back, or has come clear, with whatever it carries, by 2.5 Å more than the covalent radii's sum and at least 4 Å, or by 0.8 Å less once it's over the whole slab and pulled by under 0.2 eV/Å. One that does neither in 1.6 ps or 700 steps, or that nears the slab's next image, counts as not leaving. One that is clear counts as leaving if it has energy to spare. That is its kinetic energy along the normal, less the binding that remains and the numerical drift of the total energy, of which a hot molecule, or one with atoms that weren't kicked, is charged only its rise's share. The binding comes from the slab and the fragment calculated apart, each neutral and as it stands. Kicks are tried until one that takes it off and one that doesn't lie within 6%. That assumes that a stronger kick never does less, which can fail where the atom runs into others or can take them with it. Where that seemed likely, a weaker kick was tried too.", "limits": "This is one site and one direction, and counts only the first flight. What leaves is taken to be neutral, and the electrons stay in their lowest state that was found. Their total spin is free to change, which a real flight may be too quick for, and would then cost more. There are no vibrations, which would spread the threshold, and no spin–orbit coupling, which would lower it for a heavy open-shell atom. It isn't the ion energy at which sputtering begins, since an ion passes on only part of its energy, and that has to be turned outwards.", "check_against_measurements": "Three thresholds in r²SCAN were checked against electron-beam damage. A threshold's largest part is the energy to free an atom, which was checked by 24 elements' cohesive energies, without zero-point or spin–orbit terms. In r²SCAN those are a mean of 0.36 eV (6%) off, and the differences between elements 0.51 eV (25%), of which 94% have the right sign. The three thresholds meet the marks that were set beforehand, and those differences miss theirs, of 20%. Neither check has a surface of this sort, so it's unchecked.", "slab": "Hf₃₂F₆O₆₁, over 106 Å². The slab was cut from the bulk crystal, with 4 trilayers, of which the lowest is held. Its back is bare and relaxed. All that, and any count in its name, describes the surface as it was first made. A further search with nothing added, on learned potentials and then in DFT, found a rearranged form, which is the start here. Its energy against the first, in eV a cell, is -0.35 in r²SCAN+rVV10, -0.07 in RPBE and -0.15 in rev-vdW-DF2. Back bonds broken: 2 Hf–O. New ones: 2 Hf–O. A real surface needn't have this form. The modified layer is the lowest, in r²SCAN+rVV10 in our DFT code, of those that learned potentials proposed after 6,574 trial structures. A plasma leaves a layer that is less ordered, and often thicker. Its lattice is r²SCAN+rVV10's, from our DFT code. Its free atoms were relaxed in r²SCAN in VASP, to a largest force of 0.03 eV/Å.", "threshold_in_r²SCAN": {"eV": 29.4, "between_eV": [28.93, 30.52], "found": "where the spare energy vanishes, by interpolation", "the_Hf_leaves_just_above_it_as": "HfF₃", "ratio_to_the_frozen_removal_energy": 1.8}, "the_kicked_atoms": {"about": "In r²SCAN, before the kick. Bonds are judged by distance, up to 1.25 times the covalent radii's sum, but none is counted between a compound's cations, and only one for an H on a non-metal. Bader's charges scatter by about 0.1 e between like atoms.", "kicked_mass_Da": 235.5, "depth_of_the_Hf_under_the_highest_atom_Å": 1.6, "bonds_to_the_rest_Å": {"Hf–O": [2.02, 2.08, 2.1, 2.23], "F–Hf": [2.12, 2.13, 2.14]}, "bonds_within_the_group_Å": {"Hf–F": [2.09, 2.09, 2.15]}, "Bader_charges_e": {"the_kicked_Hf": 2.71, "the_whole_group": 0.48, "mean_of_the_atoms_that_hold_it": {"Hf": 2.63, "O": -1.31}}, "the_slab's_gap_on_these_k_points_eV": 4.29}, "frozen_removal_energy": {"about": "The energy to take the kicked atoms far away with every atom frozen, theirs and the slab's, as single points on the r²SCAN structure. The slab and the free atoms are each neutral, and each the lowest that a few starting spins led to. The other methods start from r²SCAN's electronic states, and only rVV10 has long-range dispersion. Nothing relaxes, so it's more than a desorption energy.", "eV": {"r²SCAN": 16.31, "r²SCAN+rVV10": 16.86, "PBEsol": 15.55, "RPBE": 13.06, "HSE06": 16.13}, "the_methods": "agree that it costs energy", "spread_eV": 3.8, "spread_%_of_r²SCAN's": 23.3, "moments_in_r²SCAN_μB": {"free HfF₃": 1, "the slab that is left": 1.0}}, "trials_in_r²SCAN": [{"kick_eV": 23.14, "outcome": "the Hf turned back", "after_fs": 391, "steps_calculated": 149, "highest_rise_of_the_group's_centre_Å": 5.19, "drift_of_the_total_energy_%_of_the_kick": 4.0}, {"kick_eV": 28.93, "outcome": "HfF₃ comes clear, but would fall back", "after_fs": 459, "steps_calculated": 175, "highest_rise_of_the_group's_centre_Å": 8.06, "binding_that_remains_eV": 0.48, "spare_eV": -0.66, "gained_by_changes_of_spin_state_eV": 0.02, "drift_of_the_total_energy_%_of_the_kick": 3.5}, {"kick_eV": 30.52, "outcome": "HfF₃ leaves", "after_fs": 290, "steps_calculated": 121, "highest_rise_of_the_group's_centre_Å": 7.45, "kinetic_energy_along_the_normal_eV": 2.54, "binding_that_remains_eV": 0.36, "spare_eV": 1.63, "gained_by_changes_of_spin_state_eV": 0.02, "drift_of_the_total_energy_%_of_the_kick": 2.6}], "the_slowest_flight_that_left": {"about": "In r²SCAN, after the kick of 30.52 eV. The rise, the kinetic energy and the pull are along the normal, for the centre of mass of the kicked atoms with any ligands that hung on them, less any that have broken away. Their moment is that within the PAW spheres, which hold only part of it.", "columns": ["fs", "rise_Å", "kinetic_energy_eV", "the_cell's_potential_energy_eV", "pull_back_eV_per_Å", "moment_μB"], "rows": [[10.26, 0.5, 27.89, 2.48, 8.44, 0.0], [21.46, 1.02, 23.43, 5.64, 8.21, 0.0], [33.05, 1.51, 20.02, 7.45, 5.95, 0.0], [47.65, 2.07, 17.07, 9.27, 4.9, 0.0], [61.62, 2.58, 14.53, 12.12, 5.19, 0.0], [76.5, 3.07, 12.1, 13.44, 4.55, 0.0], [92.49, 3.55, 10.34, 14.27, 2.79, 0.0], [109.76, 4.04, 9.14, 15.58, 2.22, 0.0], [129.3, 4.55, 7.83, 16.68, 2.9, 0.0], [148.64, 5.02, 6.52, 18.09, 2.71, 0.0], [173.13, 5.55, 5.07, 19.05, 2.67, 0.0], [197.13, 6.01, 4.01, 19.44, 1.92, 0.0], [227.13, 6.52, 3.03, 20.37, 1.55, 0.0], [260.18, 7.02, 2.6, 21.74, 0.2, 0.3]], "hardest_pull_eV_per_Å": 8.95, "at_a_rise_of_Å": 0.68, "as_HfF₃_comes_clear": {"angle_from_the_normal_deg": 16, "kinetic_energy_of_its_sideways_motion_eV": 0.21, "kinetic_energy_of_its_rotation_and_vibration_eV": 0.46, "kinetic_energy_of_the_slab_eV": 6.26, "largest_move_of_an_atom_of_the_slab_Å": 4.77}}, "tests_of_the_method": {"The frozen removal energy in r²SCAN on a shifted 2×2 mesh": {"eV": 16.32, "difference_eV": 0.01, "difference_%": 0.1}, "The frozen removal energy in r²SCAN with harder or semicore PAW files at 600 eV": {"eV": 16.13, "difference_eV": -0.18, "difference_%": -1.1}}, "structure": {"about": "In Å, with atoms counted from 0.", "cell": [[10.179, 0.0, 0.0], [0.0, 10.368, 0.0], [0.0, 0.0, 24.3]], "symbols": ["O", "O", "O", "O", "O", "O", "O", "O", "Hf", "Hf", "Hf", "Hf", "Hf", "Hf", "Hf", "Hf", "O", "O", "O", "O", "O", "O", "O", "O", "O", "O", "O", "O", "O", "O", "O", "O", "Hf", "Hf", "Hf", "Hf", "Hf", "Hf", "Hf", "Hf", "O", "O", "O", "O", "O", "O", "O", "O", "O", "O", "O", "O", "O", "O", "O", "O", "Hf", "Hf", "Hf", "Hf", "Hf", "Hf", "Hf", "Hf", "O", "O", "O", "O", "O", "O", "O", "O", "O", "O", "O", "O", "O", "O", "O", "O", "Hf", "Hf", "Hf", "Hf", "Hf", "Hf", "Hf", "Hf", "O", "O", "O", "O", "O", "F", "F", "F", "F", "F", "F"], "positions": [[4.043, 3.686, 2.0], [4.043, 8.87, 2.0], [9.132, 3.686, 2.0], [9.132, 8.87, 2.0], [1.29, 1.035, 2.263], [1.29, 6.219, 2.263], [6.38, 1.035, 2.263], [6.38, 6.219, 2.263], [2.806, 4.949, 2.895], [2.806, 10.134, 2.895], [7.896, 4.949, 2.895], [7.896, 10.134, 2.895], [0.106, 2.399, 3.099], [0.106, 7.583, 3.099], [5.196, 2.399, 3.099], [5.196, 7.583, 3.099], [1.55, 3.67, 3.667], [1.55, 8.854, 3.667], [6.64, 3.67, 3.667], [6.64, 8.854, 3.667], [3.633, 1.3, 3.998], [3.633, 6.484, 3.998], [8.723, 1.3, 3.998], [8.723, 6.484, 3.998], [3.922, 3.98, 4.571], [3.919, 9.162, 4.598], [9.011, 3.973, 4.572], [9.004, 9.167, 4.589], [0.858, 1.609, 5.004], [0.865, 6.796, 4.997], [5.956, 1.596, 4.998], [5.953, 6.794, 4.992], [2.48, 2.8, 5.444], [2.47, 7.995, 5.472], [7.568, 2.8, 5.456], [7.552, 8.001, 5.463], [4.751, 0.227, 5.837], [4.735, 5.424, 5.813], [9.837, 0.228, 5.833], [9.847, 5.403, 5.808], [1.25, 4.173, 6.265], [1.256, 9.386, 6.274], [6.324, 4.18, 6.26], [6.314, 9.351, 6.318], [3.186, 1.298, 6.721], [3.178, 6.478, 6.717], [8.261, 1.28, 6.735], [8.275, 6.474, 6.705], [3.61, 3.836, 7.13], [3.599, 9.015, 7.208], [8.699, 3.809, 7.133], [8.666, 9.007, 7.163], [0.421, 0.959, 7.707], [0.431, 6.138, 7.67], [5.534, 1.0, 7.685], [5.538, 6.192, 7.672], [2.061, 4.928, 8.062], [2.059, 10.131, 8.095], [7.171, 4.951, 8.026], [7.162, 10.159, 8.098], [4.323, 2.42, 8.459], [4.367, 7.578, 8.529], [9.438, 2.397, 8.518], [9.387, 7.54, 8.455], [0.86, 3.558, 8.929], [0.811, 8.739, 8.86], [5.936, 3.608, 8.928], [5.892, 8.858, 9.018], [2.799, 1.319, 9.335], [2.792, 6.438, 9.348], [7.851, 1.314, 9.408], [7.887, 6.405, 9.314], [3.196, 3.929, 9.715], [3.11, 9.131, 9.837], [8.277, 3.929, 9.685], [8.29, 9.108, 9.763], [5.195, 1.651, 10.363], [5.134, 6.819, 10.4], [0.054, 1.635, 10.429], [0.016, 6.756, 10.346], [1.746, 2.743, 10.797], [1.554, 7.977, 10.733], [6.806, 2.83, 10.67], [6.614, 8.168, 10.946], [3.943, 0.253, 10.998], [3.735, 5.514, 11.017], [9.116, 0.056, 11.06], [8.782, 5.496, 11.005], [0.499, 9.396, 11.595], [5.261, 9.372, 11.746], [2.634, 1.362, 11.917], [2.648, 6.848, 11.924], [7.62, 6.73, 11.901], [7.772, 3.993, 12.113], [7.874, -1.0, 12.27], [7.799, 1.484, 11.93], [5.369, 4.207, 11.479], [2.698, 4.075, 12.148], [10.438, 4.198, 11.503]], "held_atoms": [0, 1, 2, 3, 4, 5, 6, 7, 8, 9, 10, 11, 12, 13, 14, 15, 16, 17, 18, 19, 20, 21, 22, 23], "kicked_atoms": [82, 93, 95, 96], "direction_of_the_kick": [0, 0, 1], "moves_of_over_0.2_Å_by_the_end_of_the_trial_at_30.52_eV": {"Hf 37": [0.04, 0.0, 0.21], "O 40": [-0.2, -0.04, 0.11], "O 44": [0.09, 0.18, -0.01], "O 45": [0.18, 0.24, 0.06], "O 46": [0.12, -0.13, -0.13], "O 47": [-0.17, -0.25, 0.05], "O 48": [-0.18, 0.11, 0.05], "O 50": [-0.18, -0.05, 0.35], "O 51": [-0.26, -0.4, 0.29], "O 52": [0.26, 0.13, -0.22], "O 53": [-0.1, 0.05, 0.21], "O 55": [-0.02, -0.06, 0.22], "Hf 56": [-0.21, -0.08, 0.17], "Hf 58": [-0.2, -0.08, 0.25], "Hf 62": [0.1, -0.21, -0.11], "Hf 63": [-0.18, -0.25, 0.6], "O 64": [-0.08, -0.07, 0.22], "O 65": [-0.39, 0.02, 0.43], "O 67": [-0.12, 0.08, 0.25], "O 68": [0.26, -0.05, 0.02], "O 70": [0.54, -0.5, -0.14], "O 71": [0.01, -0.66, 0.58], "O 73": [-0.18, -0.24, -0.14], "O 74": [-0.3, 0.22, 3.05], "O 75": [-0.22, -0.29, 0.54], "O 76": [-0.73, -0.63, 4.68], "O 77": [-0.07, 0.16, 0.13], "O 78": [0.52, -0.34, -0.29], "O 79": [-0.01, -0.06, 0.57], "Hf 80": [0.21, -0.22, 0.04], "Hf 81": [0.05, 0.03, 0.28], "Hf 82": [-0.68, -0.09, 7.81], "Hf 83": [-0.39, 0.36, 0.27], "Hf 84": [1.14, 1.08, 2.42], "Hf 86": [0.51, -0.28, -0.35], "Hf 87": [-0.21, 0.34, 0.99], "O 88": [0.42, 0.12, 0.32], "O 89": [0.53, 0.58, 0.82], "O 90": [1.07, 0.52, 0.27], "O 91": [0.15, 0.02, 0.19], "O 92": [-0.28, 0.57, 0.42], "F 93": [-0.04, -0.35, 6.47], "F 94": [0.67, 1.32, -0.08], "F 95": [-1.64, -0.47, 6.01], "F 96": [-0.75, -0.55, 6.46], "F 97": [0.78, 0.19, 0.22], "F 98": [0.35, -0.76, 0.33]}}, "run_times": ["r²SCAN relaxation in VASP (99 atoms): 1,192 s on 16 vCPUs (AMD EPYC).", "single point in VASP (r²SCAN), 8 runs (95 to 99 atoms): 135 to 1,709 s each on 16 vCPUs (AMD EPYC, Intel Xeon).", "single points of a free atom or molecule in VASP, in several spin states (r²SCAN), 4 runs (4 atoms): 139 to 325 s each on 16 vCPUs (AMD EPYC, Intel Xeon).", "a leg of a r²SCAN trajectory in VASP, 17 runs (99 atoms): 1,673 to 7,368 s each on 16 vCPUs (AMD EPYC, Intel Xeon).", "single points in VASP (r²SCAN, r²SCAN+rVV10, PBEsol, RPBE), 2 runs (95 to 99 atoms): 202 to 661 s each on 16 vCPUs (Intel Xeon).", "single points of a free atom or molecule in VASP, in several spin states (r²SCAN, r²SCAN+rVV10, PBEsol, RPBE) (4 atoms): 317 s on 16 vCPUs (Intel Xeon).", "r²SCAN single point in VASP, with Bader's charges by critic2 (99 atoms): 159 s on 16 vCPUs (Intel Xeon).", "single points in VASP (r²SCAN, HSE06), 2 runs (95 to 99 atoms): 865 to 2,079 s each on 16 vCPUs (AMD EPYC, Intel Xeon).", "single points of a free atom or molecule in VASP, in several spin states (r²SCAN, HSE06) (4 atoms): 214 s on 16 vCPUs (AMD EPYC)."]}